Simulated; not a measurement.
{"formula": "Ag2Ga2Se3S", "space_group": "C2", "property": "phonon spectrum", "method": {"name": "harmonic phonons by finite displacements in r²SCAN", "program": "The DFT code for the forces and phonopy 4.13 for the dynamical matrices, with our own scripts for the force constants, their interpolation and the sums", "known_error": "In our tests of r²SCAN on insulators without moments, the highest optical frequency at Γ, without any longitudinal shift, was typically 1.3% from the measured one (91 crystals) and the entropy at 298 K 1.2% (62), with nine in ten within about 6 and 4%, but one soft polar mode was 30% too low. Those tests had phonopy's usual interpolation, and not this one, which hasn't been tested against measurement. It's least sure for the softest sound waves, which it can make too stiff or too soft, and so for the displacements, above all in layers, chains or molecules."}, "notes": ["The force constants are from frozen waves at 6 distinct wavevectors, on a superlattice that is at least 11 Å across. One further wave was calculated apart, and the interpolation doesn't use it.", "The LO–TO splitting is from Born charges and ε∞ found by perturbation theory with r²SCAN.", "The optical frequencies at Γ are without the shift of the longitudinal modes.", "The sums over the modes are given whether or not the crystal survives to each temperature, and leave out anharmonicity and thermal expansion.", "An instability between the calculated wavevectors could be missed, as could a weak one to a uniform strain.", "The Debye temperature is that of a Debye spectrum with the same mean frequency, and can lie far from the usual one, which rests on the sound waves.", "Wavevectors q are in the reciprocal axes of the conventional cell.", "The remaining notes are on the crystal's structure and ground state.", "r²SCAN puts Cu's and Ag's filled d levels too high, so such a compound's gap is typically 0.6 to 1.1 eV too narrow, and can close."], "values": {"has_imaginary_modes": false, "highest_frequency_cm-1": 361, "optical_frequencies_at_gamma_cm-1": [25, 34, 54, 56, 83, 86, 125, 135, 146, 151, 158, 162, 197, 211, 219, 239, 242, 244, 245, 309, 338], "highest_longitudinal_frequency_at_gamma_cm-1": 361, "frequencies_at_zone_boundary_cm-1": {"q = (1, 0, 1/2)": [27, 38, 40, 53, 59, 61, 69, 79, 108, 116, 131, 133, 144, 154, 164, 182, 217, 226, 238, 239, 248, 259, 310, 354], "q = (1/2, 1/2, 0)": [28, 36, 44, 48, 55, 66, 72, 83, 101, 112, 125, 138, 144, 155, 160, 201, 208, 218, 239, 243, 255, 256, 317, 343], "q = (1, 0, 0)": [28, 32, 39, 50, 50, 53, 70, 74, 111, 113, 125, 140, 146, 150, 162, 190, 220, 222, 242, 246, 255, 255, 315, 349], "q = (1/2, 1/2, 1/2)": [31, 34, 38, 43, 47, 49, 74, 78, 107, 114, 134, 144, 150, 156, 156, 198, 207, 226, 241, 247, 248, 252, 311, 343], "q = (0, 0, 1/2)": [32, 35, 40, 44, 61, 63, 81, 82, 98, 111, 122, 136, 139, 161, 168, 197, 205, 218, 242, 244, 251, 263, 311, 343]}, "dispersion_cm-1": {"(ζ, 0, 0)": {"ζ = 0": [0, 0, 0, 25, 35, 54, 56, 83, 85, 125, 135, 151, 152, 159, 162, 197, 215, 222, 239, 244, 244, 256, 309, 350], "ζ = 1/4": [13, 16, 24, 30, 36, 53, 58, 81, 85, 125, 135, 150, 152, 158, 161, 195, 216, 222, 240, 243, 246, 256, 310, 350], "ζ = 1/2*": [21, 25, 35, 37, 46, 52, 66, 77, 83, 125, 134, 147, 150, 154, 161, 193, 218, 221, 243, 243, 250, 255, 312, 349], "ζ = 3/4*": [26, 31, 39, 47, 48, 51, 72, 76, 91, 124, 129, 142, 148, 151, 162, 191, 219, 222, 242, 245, 254, 255, 314, 349], "ζ = 1": [28, 32, 39, 50, 50, 53, 70, 74, 111, 113, 125, 140, 146, 150, 162, 190, 220, 222, 242, 246, 255, 255, 315, 349]}, "(0, ζ, 0)": {"ζ = 0": [0, 0, 0, 25, 34, 55, 56, 83, 86, 125, 136, 146, 153, 158, 163, 197, 211, 219, 240, 242, 245, 262, 320, 338], "ζ = 1/4*": [25, 27, 28, 41, 50, 59, 61, 81, 83, 120, 130, 146, 152, 157, 162, 200, 211, 216, 239, 241, 251, 260, 319, 339], "ζ = 1/2*": [33, 35, 42, 47, 58, 66, 71, 82, 96, 114, 124, 141, 143, 157, 160, 200, 209, 218, 239, 243, 254, 256, 318, 342], "ζ = 3/4*": [31, 40, 41, 48, 52, 55, 72, 78, 112, 114, 126, 139, 142, 154, 159, 192, 218, 221, 242, 249, 249, 255, 316, 346], "ζ = 1": [28, 32, 39, 50, 50, 53, 70, 74, 111, 113, 125, 140, 146, 150, 162, 190, 220, 222, 242, 246, 255, 255, 315, 349]}, "(0, 0, ζ)": {"ζ = 0": [0, 0, 0, 25, 34, 54, 57, 84, 85, 128, 135, 146, 151, 158, 162, 197, 212, 225, 239, 244, 245, 265, 309, 341], "ζ = 1/8*": [13, 17, 22, 33, 35, 56, 58, 83, 86, 127, 132, 145, 149, 159, 163, 197, 213, 222, 240, 244, 246, 264, 310, 341], "ζ = 1/4*": [24, 29, 34, 36, 51, 59, 66, 81, 85, 124, 127, 142, 145, 160, 165, 197, 212, 218, 242, 244, 248, 263, 310, 342], "ζ = 3/8*": [30, 35, 37, 43, 58, 62, 81, 81, 88, 117, 123, 138, 141, 161, 167, 197, 207, 218, 243, 244, 250, 263, 310, 343], "ζ = 1/2": [32, 35, 40, 44, 61, 63, 81, 82, 98, 111, 122, 136, 139, 161, 168, 197, 205, 218, 242, 244, 251, 263, 311, 343]}}, "density_of_states": {"bin_width_cm-1": 20, "percent_of_modes": [0, 12, 12, 7, 4, 5, 6, 12, 3, 4, 6, 4, 15, 0, 0, 4, 0, 4]}, "mean_frequency_cm-1": 151, "mean_frequency_by_element_cm-1": {"Ag": 71, "Ga": 174, "Se": 154, "S": 258}, "debye_temperature_of_the_mean_frequency_K": 290, "widest_gap_cm-1": 43, "branch_groups": [{"branches": 15, "range_cm-1": [0, 168], "kinetic_energy_percent": {"Ag": 39, "Se": 39, "Ga": 20}}, {"branches": 3, "range_cm-1": [182, 226], "kinetic_energy_percent": {"Se": 45, "S": 31, "Ga": 20}}, {"branches": 4, "range_cm-1": [238, 266], "kinetic_energy_percent": {"Ga": 52, "Se": 46}}, {"branches": 1, "range_cm-1": [309, 320], "kinetic_energy_percent": {"S": 75, "Ga": 23}}, {"branches": 1, "range_cm-1": [338, 361], "kinetic_energy_percent": {"S": 82, "Ga": 17}}], "zero_point_energy_meV_per_atom": 28.1, "vibrational_free_energy_meV_per_atom": {"50 K": 27, "100 K": 20, "200 K": -4, "298 K": -40, "600 K": -192, "1000 K": -454}, "vibrational_entropy_J_per_K_mol_atoms": {"50 K": 7.4, "100 K": 16.6, "200 K": 30.2, "298 K": 39.4, "600 K": 56.3, "1000 K": 68.9}, "isochoric_heat_capacity_J_per_K_mol_atoms": {"50 K": 9.8, "100 K": 16.8, "200 K": 22.1, "298 K": 23.5, "600 K": 24.6, "1000 K": 24.8}, "isochoric_specific_heat_at_298_K_J_per_g_K": 0.302, "mean_on_site_force_constant_N_per_m": {"Ag": 47, "Ga": 155, "Se": 132, "S": 141}, "rms_displacement_along_one_axis_at_298_K_Å": {"Ag": 0.179, "Ga": 0.111, "Se": 0.118, "S": 0.119}, "rms_displacement_along_one_axis_at_0_K_Å": {"Ag": 0.056, "Ga": 0.045, "Se": 0.045, "S": 0.053}, "rms_displacement_by_axis_at_298_K_Å": {"Ag": {"a": 0.176, "b": 0.163, "c": 0.186}, "Ga": {"a": 0.108, "b": 0.111, "c": 0.113}, "Se": {"a": 0.128, "b": 0.114, "c": 0.113}, "S": {"a": 0.105, "b": 0.117, "c": 0.117}}}, "structure": {"cell": {"a": 12.29, "b": 6.011, "c": 5.883, "beta": 118.43}, "sites": [["Ag", "4c", 0.1139, 0, 0.8276], ["Ga", "4c", 0.1246, 0.4961, 0.3764], ["Se", "2a", 0, 0.7206, 0], ["Se", "4c", 0.2429, 0.2359, 0.2699], ["S", "2b", 0, 0.3002, 0.5]], "relaxed_in": "r²SCAN", "starting_structure": "a calculated one from the Materials Project"}, "ground_state": {"method": "r²SCAN", "program": "dft", "energy_above_hull_meV_per_atom": 2, "magnetic_order": "none"}, "notes_on_the_results": {"notes": ["For the interpolation, each force constant, apart from the dipoles' part, which is summed by Ewald's method, is shared among its pair's periodic images, with weights that fall as the seventh power of their distance, and the shares are then adjusted to meet Born and Huang's conditions of rotational invariance and zero stress. That leaves the modes at the superlattice's own wavevectors as they were calculated.", "Calculated apart, the lowest mode is 13 cm⁻¹ at q = (1/4, 0, 0), where the interpolation gives 13.", "The zone's boundary is listed only where a wave doubles the cell. The softest mode there has 59% of its kinetic energy on Ag, 29% on Se and 11% on Ga. Ag moves furthest.", "The dispersion's lines are in the reciprocal axes of the conventional cell, and run from Γ up to the wave that doubles the primitive cell. A point with * is interpolated, which is least sure for the lowest branches, and can make a real mode imaginary, or an imaginary one real. At ζ = 0 the longitudinal modes have their shift for that direction."]}, "run_times": {"this_property": ["r²SCAN single point, 28 runs (8 atoms): from 23 s to 34 s (both of those: 128 k-points) on 4 vCPUs (AMD EPYC), summing to 13 min.", "r²SCAN single point, 99 runs: from 16 s (16 atoms, 64 k-points) to 2.7 min (64 atoms, 30 k-points) on 16 vCPUs (AMD EPYC), summing to 58 min.", "r²SCAN DFPT permittivity and Born charges with their ground state (8 atoms, 135 k-points, 594-point k-mesh for the density and further k-points of its own for the field's response): 3.6 min on 16 vCPUs (AMD EPYC).", "phonopy, phonon spectrum and thermal properties from given force constants (8 atoms): 2 s on 4 vCPUs (AMD EPYC).", "phonopy, phonon spectrum and thermal properties from given force constants (8 atoms): 18 s on 1 vCPU (Intel Xeon).", "phonopy, phonon density of states from given force constants (8 atoms): 7 s on 1 vCPU (Intel Xeon).", "phonopy, phonon dispersion from given force constants (8 atoms): 1 s on 1 vCPU (Intel Xeon).", "Together these used 17 vCPU-hours."]}}